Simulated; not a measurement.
{"formula": "ZnTa4S8", "space_group": "F-43m", "property": "spin–orbit splittings at the band edges", "method": {"name": "r²SCAN with spin–orbit coupling", "program": "dft", "known_error": "In our tests on 11 semiconductors with no atom heavier than tellurium, r²SCAN's split-off energies were typically 5% under the measured ones (in Carrier and Wei, arXiv:cond-mat/0403409), while its gaps are usually too narrow, and its spin splittings have had only one test against measurement (Sakano et al., arXiv:1205.3005)."}, "notes": ["The bands, and so the gap, were made self-consistent with spin–orbit coupling, with no atom moved.", "Coordinates of k are in the reciprocal axes of the conventional cell.", "The remaining notes are on the crystal's structure and ground state.", "The ground state's two gaps alone don't show whether spin–orbit coupling has inverted the bands."], "caution": "Some of these results are doubtful; see the notes after them.", "structure": {"cell": {"a": 9.991}, "sites": [["Zn", "4a", 0, 0, 0], ["Ta", "16e", 0.3935, 0.3935, 0.3935], ["S", "16e", 0.1344, 0.1344, 0.1344], ["S", "16e", 0.6318, 0.6318, 0.6318]], "relaxed_in": "r²SCAN", "starting_structure": "a calculated one from the Alexandria database"}, "values": {"r²SCAN_gap_without_the_coupling_eV": 0.28, "r²SCAN_gap_with_the_coupling_eV": 0.27, "valence_top_at": "W", "conduction_bottom_at": "near k = (1, 0.02, 0)", "valence_spin_splitting_meV": 3, "conduction_spin_splitting_meV": 4, "conduction_spin_splitting_coefficient_α_eV_Å": 0.15}, "ground_state": {"method": "r²SCAN", "program": "dft", "energy_above_hull_meV_per_atom": 16, "magnetic_order": "none"}, "notes_on_the_results": {"notes": ["r²SCAN's gap with the coupling, 0.27 eV, is well under HSE06's with spin–orbit coupling, 0.61, which can make the spin splittings many times too large.", "Without the coupling, neither edge is a threefold level that lies clear of the other bands, so no split-off energy is given.", "Spins at the valence edge: the band's two branches lie 2.7 meV apart. The edge is a valley away from the k-points at which time reversal makes them meet, so it has no linear coefficient.", "Spins at the conduction edge: the band's two branches lie 3.9 meV apart. The edge lies 0.013 Å⁻¹ from X, where time reversal makes them meet, and 1.0 meV lower than the band there. Near X they part by 2αk, with a linear coefficient α of 0.15 eV Å across [1 0 0] and next to nothing along it. The spins turn the opposite way to k as k goes round the point, in Dresselhaus's pattern. Their component along any one axis makes up at most 50% of their squared length, with each direction of k weighted by its splitting squared. The points that are equivalent to it, or nearly, have other axes, and over them all the share is 33%. Rashba's pattern makes up 0% of the spins' squared length, with the same weights.", "The remaining notes are on the crystal's structure and ground state.", "In r²SCAN, a gap as narrow as this crystal's is often half the real one, or less."]}, "run_times": {"this_property": ["r²SCAN+SOC single point with band energies (13 atoms, 4×4×4 k-mesh, with a search for the band edges over many further k-points): 31 s on 16 vCPUs (AMD EPYC)."]}}